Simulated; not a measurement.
{"material": "amorphous SiO₂/largely crystalline HfO₂ with an oxide layer of Sn, at 3.6×10¹⁴ cations/cm²", "family": "thinner and thicker dipole layers between amorphous silica and largely crystalline hafnia", "design": {"dopant": "Sn", "codopant": null, "share": 50, "cations": 4}, "added_cations_1e14_per_cm2": {"Sn": 3.63}, "method": "Learned potentials made this structure. NEP89 quenched the two films, and PET-MAD relaxed them, and then, with every mass set to 25 u, melted the middle of the stack at 5000 K, held it at 3200 K for 4.5 ps, cooled it to 1400 K in 9 ps and then to 100 K, and relaxed it. r²SCAN at 500 eV (PAW, Γ point, dipole correction) then relaxed it for up to 12 steps, towards 0.12 eV/Å. Atoms tagged 0 stayed where the potentials put them, and those tagged 2 moved as one body. The undoped stacks' and crystalline oxides' values were calculated beforehand in the DFT code, with the same PAW files. A threshold shift is the vacuum step of a blank, which is the same stack with a layer of HfO₂, less this stack's. The blank's layer has as many cations as this one. What HSE06 adds to the blank is taken from a blank with eight. No cell was tested for whether bonds still join the silica to the hafnia.", "check_against_measurements": "At this dose the method failed its check. With La, Al and Y, mean shifts from the blank were 0.165 V off, where predicting no shift gives 0.166, though the three came out in the measured order. From the stack with no layer, which wasn't the check's zero, they were 0.05 V off. The measured values were interpolated or scaled from other doses, and the other elements and quantities are unchecked at this one. No measured shift was compared for Sn.", "limits": "There is no silicon channel, gate metal or fixed charge, and the layer was put at the interface by hand. The potentials have no explicit long-range electrostatics. PET-MAD's energies favour large dipoles more than r²SCAN's do, so it probably exaggerates differences between layers. The slab's free faces can set its gap. The melt's height is fixed by an assumed volume for each oxide, which the added thickness mostly repeats.", "note": "This is one small glass. Its step scatters from glass to glass by 0.6 to 1.2 V, depending on the layer, so only the mean of many is a prediction. A state's shares are as the DFT code divides it among the atoms, and another division would give other shares.", "zero_of_the_shifts": "The blank only adds HfO₂ to HfO₂, which should shift nothing, yet its vacuum step lies 0.21 ± 0.05 V from that of the stack with no layer, for an unknown cause. So the zero of these shifts is unsure by about that much, and those from the blank were mostly more negative than the measured ones. This layer's mean shift is negative from the blank and positive from the stack with no layer, so the calculation doesn't show which way it moves a threshold.", "threshold_shift_of_all_cells_V": {"mean": -0.082, "standard_error": 0.066, "cells": 118, "mean_from_the_stack_with_no_layer": 0.111}, "r2SCAN": {"vacuum_step_hafnia_less_silica_eV": -1.268, "slab_gap_eV": 2.818, "highest_filled_state_shares": {"O": 0.95, "Si": 0.0, "Hf": 0.05, "Sn": 0.0}, "lowest_empty_state_shares": {"O": 0.55, "Si": 0.01, "Hf": 0.06, "Sn": 0.37}, "threshold_shift_V": 0.309, "largest_force_left_eV_per_angstrom": 0.245, "dopants": {"Sn": {"effective_coordination_number": 5.08, "oxygen_bond_angstrom": 2.057, "share_of_its_oxygens_on_Si": 0.25, "share_of_its_oxygens_on_Hf": 0.75}}, "Si_O_Si_bridges": 43, "oxygens_on_one_Si": 10, "O_O_bonds": 0}, "structure_from_the_learned_potentials": {"cell_angstrom": [10.5, 10.5, 28.0], "elements": "O O O Si O O Si Si O O O O O O Si O O Si Si O O O Si O O Si Si Si Si O O O Si Si O O O O O O O O O Si O Si O O O O O O Si Si Si O Si O Si O Si O O Si O Si Si O O O O O O O Hf O O O Hf O O O Hf O O O O Hf Hf Hf O Hf Hf Hf O Hf Hf O Hf O Hf Hf O O O Hf Hf O O O O O Hf O O O Hf O O O Hf Hf O Hf O Hf Hf O O O O O O O O O Hf O O O O O O O O O O O Sn O O Sn O Sn O Sn", "tags": "001010111011001110000110000011110101011110001100110011000111111100001100212122211211121222112121112111212212211112122212222121111112221122221212111111111111", "positions_angstrom": [[1.993, 1.491, 8.976], [4.124, 2.274, 7.579], [8.954, 9.034, 10.287], [9.264, 4.665, 6.055], [5.468, 8.729, 10.032], [5.684, 2.677, 5.548], [4.477, 9.926, 9.634], [3.777, 3.943, 11.279], [8.134, 0.785, 10.424], [8.797, 4.752, 7.609], [6.805, 9.127, 12.236], [1.085, 5.773, 9.889], [2.145, 7.383, 8.039], [10.11, 0.345, 8.731], [6.567, 5.269, 10.887], [9.218, 8.061, 12.6], [3.545, 3.614, 9.728], [0.971, 0.713, 7.969], [4.201, 2.12, 5.973], [4.209, 0.537, 5.611], [8.827, 8.846, 6.064], [2.445, 4.593, 11.907], [8.714, 10.285, 9.322], [0.707, 1.694, 6.686], [6.186, 9.282, 6.044], [2.077, 8.446, 6.806], [9.853, 7.606, 6.374], [4.667, 9.713, 6.432], [9.818, 4.62, 15.554], [4.026, 2.575, 12.061], [7.698, 4.742, 11.93], [6.764, 4.784, 9.34], [0.854, 7.152, 9.004], [9.078, 4.252, 12.613], [7.365, 2.613, 7.678], [5.078, 4.892, 11.395], [4.688, 10.034, 8.021], [3.067, 9.53, 10.341], [0.67, 8.156, 10.238], [1.67, 7.011, 12.314], [0.853, 5.143, 15.378], [10.065, 7.369, 8.001], [2.804, 2.816, 5.4], [7.881, 3.848, 8.596], [4.981, 0.818, 10.305], [8.072, 2.206, 11.108], [1.689, 9.894, 7.411], [1.978, 3.761, 7.677], [10.389, 5.034, 12.131], [6.699, 6.841, 11.027], [3.549, 8.567, 6.131], [7.71, 10.076, 8.068], [5.136, 1.422, 11.806], [1.272, 5.665, 11.531], [2.926, 2.761, 8.546], [8.186, 3.61, 5.382], [1.425, 3.113, 6.292], [4.525, 7.734, 12.433], [7.81, 8.486, 13.341], [4.415, 8.748, 18.817], [5.812, 8.111, 11.465], [9.103, 2.644, 12.304], [6.579, 2.207, 11.772], [10.134, 8.752, 11.393], [9.304, 6.249, 5.638], [7.235, 2.443, 6.056], [7.643, 9.903, 6.457], [7.726, 0.898, 5.766], [8.585, 3.183, 9.886], [5.962, 1.742, 14.743], [0.268, 4.088, 5.721], [0.856, 7.983, 5.823], [8.398, 4.871, 22.566], [9.222, 5.765, 16.582], [1.854, 3.118, 22.19], [5.64, 10.458, 16.516], [8.396, 1.372, 22.561], [0.383, 10.119, 20.804], [9.769, 8.368, 21.091], [2.914, 9.337, 14.085], [0.794, 10.154, 18.062], [0.381, 3.12, 20.803], [2.628, 8.073, 15.687], [4.709, 0.355, 12.956], [10.013, 5.112, 18.927], [3.106, 10.126, 20.607], [9.817, 7.69, 18.481], [1.855, 10.119, 22.192], [1.855, 6.618, 22.186], [7.106, 6.619, 22.194], [9.693, 0.43, 16.044], [2.793, 10.385, 18.432], [4.521, 8.371, 21.088], [0.168, 1.655, 17.3], [3.149, 8.371, 22.558], [6.221, 9.803, 18.343], [4.768, 6.77, 17.907], [0.624, 7.859, 16.132], [7.102, 3.118, 22.19], [5.925, 5.558, 16.316], [3.404, 3.237, 18.474], [7.744, 2.686, 18.674], [0.706, 1.37, 22.618], [10.037, 3.221, 16.328], [3.149, 4.868, 22.556], [9.769, 1.369, 21.09], [5.205, 6.497, 14.546], [5.958, 8.373, 22.618], [5.631, 3.118, 20.8], [3.08, 9.995, 16.497], [6.698, 1.125, 18.957], [6.641, 7.567, 18.345], [4.057, 0.611, 14.853], [3.108, 6.621, 20.602], [8.056, 9.629, 14.459], [5.633, 6.621, 20.804], [4.516, 1.368, 21.09], [0.708, 4.872, 22.616], [4.772, 4.448, 14.349], [8.357, 10.119, 20.607], [7.104, 10.119, 22.19], [9.767, 4.87, 21.091], [8.399, 8.369, 22.564], [8.224, 6.213, 18.427], [0.708, 8.366, 22.617], [0.775, 6.059, 17.514], [2.835, 4.178, 15.347], [8.908, 4.449, 14.234], [6.984, 7.221, 13.988], [9.528, 1.714, 18.871], [2.024, 1.798, 17.961], [8.356, 6.619, 20.608], [0.383, 6.618, 20.796], [5.957, 4.869, 22.615], [7.957, 9.665, 17.31], [2.618, 7.044, 17.583], [4.52, 4.869, 21.086], [5.955, 1.368, 22.617], [3.102, 3.115, 20.603], [3.148, 1.371, 22.566], [7.173, 4.582, 18.579], [8.353, 3.123, 20.606], [4.18, 1.303, 18.971], [5.635, 10.12, 20.798], [4.7, 7.754, 16.074], [0.728, 9.677, 12.157], [4.39, 4.989, 18.93], [7.512, 2.494, 16.616], [7.472, 0.536, 15.698], [2.107, 4.409, 17.367], [4.307, 3.267, 16.699], [6.006, 3.551, 15.705], [2.852, 2.205, 14.844], [9.885, 9.132, 17.073], [3.111, 6.258, 14.819], [2.58, 8.788, 12.133]]}, "structure_after_r2SCAN": {"cell_angstrom": [10.5, 10.5, 28.0], "elements": "O O O Si O O Si Si O O O O O O Si O O Si Si O O O Si O O Si Si Si Si O O O Si Si O O O O O O O O O Si O Si O O O O O O Si Si Si O Si O Si O Si O O Si O Si Si O O O O O O O Hf O O O Hf O O O Hf O O O O Hf Hf Hf O Hf Hf Hf O Hf Hf O Hf O Hf Hf O O O Hf Hf O O O O O Hf O O O Hf O O O Hf Hf O Hf O Hf Hf O O O O O O O O O Hf O O O O O O O O O O O Sn O O Sn O Sn O Sn", "tags": "001010111011001110000110000011110101011110001100110011000111111100001100212122211211121222112121112111212212211112122212222121111112221122221212111111111111", "positions_angstrom": [[1.993, 1.491, 8.976], [4.124, 2.274, 7.579], [8.944, 9.013, 10.242], [9.264, 4.665, 6.055], [5.774, 9.23, 10.252], [5.684, 2.677, 5.548], [4.559, 10.063, 9.624], [3.814, 4.1, 11.223], [8.196, 0.794, 10.443], [8.797, 4.752, 7.609], [7.154, 9.152, 12.434], [1.078, 5.813, 9.918], [2.145, 7.383, 8.039], [10.11, 0.345, 8.731], [6.598, 5.43, 10.788], [9.479, 7.911, 12.48], [3.487, 3.693, 9.712], [0.971, 0.713, 7.969], [4.201, 2.12, 5.973], [4.209, 0.537, 5.611], [8.827, 8.846, 6.064], [2.503, 4.711, 11.956], [8.713, 10.293, 9.308], [0.707, 1.694, 6.686], [6.186, 9.282, 6.044], [2.077, 8.446, 6.806], [9.853, 7.606, 6.374], [4.667, 9.713, 6.432], [10.007, 4.709, 15.35], [4.107, 2.759, 12.043], [7.72, 4.882, 11.842], [6.782, 4.812, 9.296], [0.854, 7.152, 9.004], [9.07, 4.329, 12.54], [7.365, 2.613, 7.678], [5.076, 5.11, 11.245], [4.688, 10.034, 8.021], [3.201, 9.43, 10.238], [0.742, 8.249, 10.161], [1.757, 7.132, 12.244], [1.043, 4.957, 14.902], [10.065, 7.369, 8.001], [2.804, 2.816, 5.4], [7.881, 3.848, 8.596], [4.746, 1.092, 10.123], [8.121, 2.263, 11.01], [1.689, 9.894, 7.411], [1.978, 3.761, 7.677], [10.418, 5.086, 12.114], [6.785, 7.013, 10.826], [3.549, 8.567, 6.131], [7.71, 10.076, 8.068], [5.156, 1.607, 11.61], [1.297, 5.749, 11.554], [2.926, 2.761, 8.546], [8.186, 3.61, 5.382], [1.425, 3.113, 6.292], [4.86, 7.81, 12.472], [8.175, 8.311, 13.38], [4.904, 8.966, 18.4], [6.095, 8.315, 11.52], [9.062, 2.712, 12.263], [6.566, 2.406, 11.426], [10.174, 8.794, 11.282], [9.304, 6.249, 5.638], [7.235, 2.443, 6.056], [7.643, 9.903, 6.457], [7.726, 0.898, 5.766], [8.696, 3.216, 9.822], [6.376, 1.892, 14.21], [0.268, 4.088, 5.721], [0.856, 7.983, 5.823], [8.963, 5.086, 22.076], [9.605, 6.056, 16.178], [2.418, 3.334, 21.7], [6.065, 10.705, 16.074], [8.96, 1.587, 22.072], [0.947, 10.335, 20.315], [10.333, 8.584, 20.601], [3.012, 9.581, 13.805], [1.219, 10.309, 17.299], [0.945, 3.336, 20.313], [2.974, 8.261, 15.364], [4.882, 0.456, 12.702], [10.547, 5.353, 18.481], [3.67, 10.342, 20.117], [10.266, 7.949, 17.955], [2.419, 10.335, 21.702], [2.419, 6.833, 21.696], [7.67, 6.834, 21.704], [10.004, 0.771, 15.495], [3.21, 10.519, 18.06], [5.085, 8.586, 20.598], [0.737, 1.799, 16.802], [3.713, 8.587, 22.068], [6.626, 10.285, 17.989], [5.208, 6.97, 17.464], [0.963, 7.979, 15.625], [7.666, 3.334, 21.701], [6.09, 5.616, 15.976], [3.911, 3.388, 17.976], [8.505, 2.984, 18.073], [1.27, 1.586, 22.128], [10.1, 3.477, 16.419], [3.713, 5.084, 22.067], [10.333, 1.585, 20.601], [5.396, 6.58, 14.161], [6.522, 8.588, 22.129], [6.195, 3.334, 20.31], [3.591, 10.174, 16.144], [7.3, 1.549, 18.563], [7.066, 7.752, 17.812], [4.384, 0.869, 14.633], [3.672, 6.836, 20.112], [8.6, 9.324, 14.611], [6.198, 6.836, 20.314], [5.08, 1.584, 20.601], [1.272, 5.087, 22.126], [4.987, 4.543, 13.957], [8.921, 10.335, 20.117], [7.668, 10.335, 21.701], [10.331, 5.085, 20.601], [8.963, 8.585, 22.074], [8.641, 6.534, 18.017], [1.272, 8.582, 22.127], [1.16, 6.315, 17.107], [3.05, 4.266, 14.904], [8.915, 4.443, 14.17], [7.349, 7.022, 13.868], [10.183, 1.819, 18.424], [2.45, 1.935, 17.823], [8.92, 6.835, 20.118], [0.948, 6.834, 20.307], [6.521, 5.085, 22.125], [8.401, 10.076, 17.073], [2.952, 7.328, 17.268], [5.084, 5.084, 20.596], [6.519, 1.584, 22.127], [3.666, 3.33, 20.114], [3.712, 1.586, 22.076], [7.768, 4.816, 18.148], [8.917, 3.338, 20.117], [4.769, 1.355, 18.436], [6.199, 10.336, 20.308], [5.038, 7.916, 15.648], [0.674, 9.852, 11.997], [4.874, 5.128, 18.442], [7.757, 2.651, 16.169], [7.879, 0.73, 15.29], [2.579, 4.565, 16.892], [4.681, 3.081, 16.168], [6.343, 3.694, 15.238], [2.873, 2.242, 14.658], [10.147, 9.33, 16.41], [3.314, 6.385, 14.592], [2.496, 8.97, 11.99]]}, "run_times": ["melt and quench of 2 cells with the learned potential PET-MAD, 64 runs (156 atoms): 2,024 to 5,084 s each on 4 vCPUs (AMD EPYC, Intel Xeon).", "r²SCAN relaxation, 128 runs (156 atoms): 91 to 918 s each on 16 vCPUs (AMD EPYC, Intel Xeon).", "HSE06 single point, 4 runs (156 atoms): 401 to 711 s each on 16 vCPUs (AMD EPYC, Intel Xeon)."]}